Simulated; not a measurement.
{"formula": "CaMg30MnO32", "space_group": "P4/mmm", "property": "orbital make-up of the electronic states", "method": {"name": "r²SCAN+U (U = 1.7 eV on Mn), with Löwdin's projections of the states", "program": "our DFT code", "known_error": "In our tests on eleven compounds of Cr to Ni, VASP's U, which acts on other orbitals than our DFT code's, gave the d states 1 to 9 points more of the valence edge, in one made the lowest empty state another band's, and moved the d states' centre up by up to 0.4 eV and the anion's p down by up to 0.6 in the five where those were compared, while another choice of orbitals often changes a share by 10 to 60% of itself."}, "notes": ["Our DFT code projects the states on free atoms' orbitals, made orthogonal by Löwdin's method, and our own script averages over energy, so counts and shares are approximate.", "A shell's centre is the mean energy of the middle 80% of its filled states, over all its element's atoms, and its marks are the means around their 10% and 90% points. Its count includes its share of the bonds, so a formally empty shell has one too.", "What a shell has below the lowest energy that is counted, as in the 2s bands of N, O and F, is left out, so its count can be short.", "Energies are from the valence-band top, and states are counted down to −12 eV. A shell may have gaps between its marks, so its centre is a mean and needn't be a level. Weight in a distant band can pull a mark far out, and the centre too.", "The U lowers the filled states of the shell that it acts on and raises the empty ones, so these figures depend on its size.", "The shares of the highest filled and the lowest empty state are means over any states that are degenerate with them. Those within 0.3 eV can differ, since a flatter band nearby can outweigh that state.", "The empty d shell of Ca is projected on for the shares, and not for the counts.", "The d shell of Ca is wide enough to take in part of the neighbours' states, so its weight in the filled states can be too high.", "The remaining notes are on the crystal's structure and ground state.", "In our tests on oxides of divalent Mn or Ni, the gap in r²SCAN with a U was mostly too narrow, by up to 1.8 eV.", "r²SCAN+U can choose the wrong magnetic order, or give one to a crystal that really has none."], "caution": "Some of these results are doubtful; see the notes after them.", "values": {"filled_shells": {"Mn 3d": {"electrons_per_atom": 5.2, "centre_eV": -2.52, "lower_mark_eV": -5.4, "upper_mark_eV": -0.1}, "O 2p": {"electrons_per_atom": 5.5, "centre_eV": -3.71, "lower_mark_eV": -5.6, "upper_mark_eV": -2.4}}, "shares_within_0.3_eV_of_the_valence_band_top_percent": {"Mn 3d": 53, "O 2p": 42, "the rest": 4}, "shares_within_0.3_eV_of_the_conduction_band_bottom_percent": {"O 2p": 3, "the rest": 97}, "shares_of_the_highest_filled_state_percent": {"Mn 3d": 53, "O 2p": 44, "the rest": 3}, "shares_of_the_lowest_empty_state_percent": {"the rest": 100}, "other_spins_edge_below_the_valence_band_top_eV": 1.91, "other_spins_edge_above_the_conduction_band_bottom_eV": 0.08, "top_and_bottom_have_opposite_spins": false}, "structure": {"cell": {"a": 8.474, "c": 8.474}, "sites": [["Ca", "1a", 0, 0, 0], ["Mg", "1b", 0, 0, 0.5], ["Mg", "1d", 0.5, 0.5, 0.5], ["Mg", "2e", 0, 0.5, 0.5], ["Mg", "2f", 0, 0.5, 0], ["Mg", "4j", 0.2521, 0.2521, 0], ["Mg", "4k", 0.2503, 0.2503, 0.5], ["Mg", "8s", 0.253, 0, 0.2531], ["Mg", "8t", 0.2493, 0.5, 0.2514], ["Mn", "1c", 0.5, 0.5, 0], ["O", "2g", 0, 0, 0.2627], ["O", "2h", 0.5, 0.5, 0.2571], ["O", "4i", 0, 0.5, 0.2531], ["O", "4l", 0.262, 0, 0], ["O", "4m", 0.2519, 0, 0.5], ["O", "4n", 0.2454, 0.5, 0], ["O", "4o", 0.2497, 0.5, 0.5], ["O", "8r", 0.2501, 0.2501, 0.2498]], "relaxed_in": "r²SCAN+U (U = 1.7 eV on Mn)", "starting_structure": "a calculated one from the Materials Project"}, "ground_state": {"method": "r²SCAN+U", "program": "our DFT code", "energy_above_hull_meV_per_atom": 20, "magnetic_order": "ferromagnetic", "kind_of_order_is_decided_in_this_method": false}, "notes_on_the_results": {"notes": ["The rest of the states lies in shells that aren't named, such as most elements' outer s, or in no orbital, as between the atoms. At the conduction-band bottom it is so large that the named shells are a poor description. Most metals' empty p shells aren't projected on, so their neighbours' counts and shares take in part of that weight.", "The remaining notes are on the crystal's structure and ground state.", "The magnetic order is undecided, since the lowest states are too close to rank with confidence. The spins lie 8.5 Å or more apart and hardly couple, so they would be paramagnetic at all but the lowest temperatures.", "The gap depends on the order: in r²SCAN+U and on the same k-points, another state, with opposed spins and no net moment, has a gap that is 0.06 eV wider."]}, "run_times": {"this_property": ["Our DFT code, r²SCAN+U single point with density of states, 2 runs (64 atoms, 3×3×3 k-mesh, 7×7×7 k-mesh for the density of states, spin-polarised): 2.3 to 2.8 min each on 16 vCPUs (AMD EPYC).", "Of these, the runs added for the analysis of the shells (methods run: r²SCAN+U) used 44 vCPU-minutes.", "Of these, the runs added for the analysis of the band edges (methods run: r²SCAN+U) used 37 vCPU-minutes.", "A calculation may also rest on runs that weren't added for it."]}}